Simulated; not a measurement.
{"formula": "CrTiGeO6", "space_group": "P4_2nm", "property": "effective masses", "method": {"name": "r²SCAN+U without spin–orbit coupling or phonons, as the bare bands' conductivity masses, averaged over each edge's carriers at 300 K", "program": "The DFT code and BoltzTraP2 26.3.1"}, "notes": ["A carrier's mass is the harmonic mean over directions.", "The distance to the next band is the least at one k-point, among the states within 0.1 eV of the edge.", "The moments are held in their order, which a real crystal may have lost at 300 K. Another order, even of nearly the same energy, can halve or double a heavy mass.", "These masses can depend strongly on the U, and with the same U two codes differed by a quarter in one of our tests. Real carriers in such a crystal may hop as small polarons, which are left out.", "The remaining notes are on the crystal's structure and ground state.", "r²SCAN+U can choose the wrong magnetic order, or give one to a crystal that really has none."], "caution": "Some of these results are doubtful; see the notes after them.", "values": {"electron_mass_mₑ": 6.9, "electron_masses_by_direction_mₑ": {"in the ab plane": 5.4, "along c": 16}, "electron_density_of_states_mass_mₑ": 10, "effective_density_of_conduction_states_at_300_K_per_cm3": 8.5e+20, "distance_to_the_next_conduction_band_of_its_spin_eV": 0.0, "hole_mass_mₑ": 1.9, "hole_masses_by_direction_mₑ": {"in the ab plane": 1.8, "along c": 2.4}, "hole_density_of_states_mass_mₑ": 1.8, "effective_density_of_valence_states_at_300_K_per_cm3": 6.2e+19, "distance_to_the_next_valence_band_of_its_spin_eV": 0.09}, "structure": {"cell": {"a": 4.471, "c": 8.789}, "sites": [["Cr", "2a", 0, 0, 0], ["Ti", "2a", 0, 0, 0.3283], ["Ge", "2a", 0, 0, 0.6669], ["O", "4c", 0.1911, 0.1911, 0.8318], ["O", "4c", 0.199, 0.199, 0.5049], ["O", "4c", 0.2011, 0.2011, 0.1658]], "relaxed_in": "r²SCAN+U (U = 1 eV on Cr and 1.4 eV on Ti)", "starting_structure": "a calculated one from the Alexandria database"}, "ground_state": {"method": "r²SCAN+U", "program": "dft", "energy_above_hull_meV_per_atom": 49, "magnetic_order": "antiferromagnetic"}, "notes_on_the_results": {"notes": ["The gap of these bands, 0.66 eV, is well under HSE06's, 1.90, but HSE06 can overstate the gaps of such compounds, so either may be the nearer.", "The magnetic cell is twice as large as the crystal's primitive cell. That folds the bands, so the next band can be the same one, brought from another wavevector.", "The remaining notes are on the crystal's structure and ground state.", "In our tests on oxides of tetravalent or pentavalent Cr, so narrow a gap in r²SCAN with a U was typically a quarter of HSE06's. So it may be several times too narrow, though the only one that we could set against measurement was too wide."], "on_the_method": {"known_error": "We have no test on magnets or on bands as narrow as its electrons', whose masses depend strongly on the functional and the U, and whose real carriers often hop as small polarons."}}, "run_times": {"this_property": ["r²SCAN+U single point with band energies, 7 runs (36 atoms, 144 k-points, spin-polarised): from 33 s (bands at 1 k-point) to 4.4 min (bands at 320 k-points) on 16 vCPUs (AMD EPYC), summing to 14 min.", "BoltzTraP2, band interpolation and Boltzmann transport (36 atoms, 12 bands, 264 irreducible k-points): 10 s on 4 vCPUs (AMD EPYC).", "Together these used 3.6 vCPU-hours."]}}